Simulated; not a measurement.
{"formula": "Sc3AgC", "space_group": "R-3c", "property": "optical response and colour of a metal", "method": {"name": "r²SCAN", "program": "dft", "known_error": "In our tests on 21 metals, its reflectance near 633 nm missed the measured one by 4 percentage points in the median, but by 19 to 28 in copper, TiN and AuAl₂, and in an earlier test by 38 in VN."}, "notes": ["The spectrum is that of independent particles, without local fields or spin–orbit coupling. The free electrons' damping isn't calculated, but taken as 0.1 eV. The transitions between bands are smeared by 0.1 eV, and their lifetimes, which would smooth peaks and dips, are left out.", "A reflectance is a flat surface's at normal incidence, and the colour is that of its mirror reflection in daylight. They and ε are means over polarisations. The film is free-standing and has that mean ε, and the sunlight is AM1.5G. The sphere is far smaller than the wavelength, and a value for a range is a mean over photon energy. The dip is the lowest clear local minimum from 390 to 750 nm, and its place is only rough.", "r²SCAN puts the filled d bands of Ag too high, so any transitions from them begin too low, in a true metal by some tenths of an eV. These are the figures of the magnetic order that is given, and can change much with that order. The plasma energy and colour can be far off if the moments are false.", "The lowest plasmon is taken as the first energy at which ε₁ rises through zero with an ε₂ under 2, or under 5 if that zero is sharp. The strongest peak of energy loss can lie far higher. Over 8 eV ε₁ often grazes zero, so the plasmon can be many eV wide, and another zero could have counted. Its energy hasn't been tested against measurement."], "caution": "The crystal's structure or ground state is in some doubt; see the notes after the results.", "values": {"unscreened_plasma_energy_of_free_electrons_eV": 2.17, "least_unscreened_plasma_energy_over_polarisations_eV": 1.9, "polarisation_of_plasmon_and_onset": "along c", "lowest_plasmon_eV": 13.21, "interband_onset_eV": null, "reflectance_percent": {"450 nm": 46, "550 nm": 47, "633 nm": 42, "650 nm": 41}, "permittivity_at_633_nm": {"ε1": 9.9, "ε2": 14}, "dip_in_reflectance": {"wavelength_nm": 740, "reflectance_percent": 36}, "interband_ε2": {"0.5 eV": 33, "0.75 eV": 22, "1 eV": 15, "1.25 eV": 13, "1.5 eV": 12, "2 eV": 14, "3 eV": 11, "5 eV": 7.8}, "colour_CIELAB": {"L*": 74, "a*": -5, "b*": 0, "C*": 5}, "sunlight_absorbed_by_an_opaque_piece_percent": 55, "daylight_through_a_10_nm_film_percent": 26, "width_of_hyperbolic_range_eV": 0.0, "absorption_of_a_small_sphere_in_water_um2_per_um3": {"400 to 700 nm": 16, "700 to 1350 nm": 7.6}, "mean_interband_ε2_from_800_to_2500_nm": 18}, "structure": {"cell": {"a": 6.354, "c": 15.646}, "sites": [["Sc", "18e", 0.4457, 0, 0.25], ["Ag", "6a", 0, 0, 0.25], ["C", "6b", 0, 0, 0]], "relaxed_in": "r²SCAN", "starting_structure": "a calculated one from the Alexandria database"}, "ground_state": {"method": "r²SCAN", "program": "dft", "energy_above_hull_meV_per_atom": 0, "magnetic_order": "ferromagnetic", "kind_of_order_is_decided_in_this_method": false}, "notes_on_the_results": {"notes": ["The free electrons' plasma energy is 2.17 eV (1.9 across c and 2.6 along c). The plasmon is given for light polarised along c, where the crystal conducts best. That polarisation's ε₁ first rises through zero at 1.00 eV, but with an ε₂ of 12 that is too damped to count as a plasmon. The lowest zero that is sharp, or has little loss, is the plasmon at 13.21 eV.", "Up to 8 eV, the mean ε₂ of the transitions between bands has local peaks of 18 at 2.3 eV and 8.5 at 5.2 eV. For light polarised along c, the ε₂ of the transitions between bands is already over 1 at 0.3 eV, the lowest energy that is looked at, so no onset is given. A clear window, in which it stays under 1 just above the plasmon, is looked for only where the plasmon lies under 5 eV.", "At 633 nm, depending on the polarisation, it reflects 43% across c and 40% along c, a contrast of 4 points by the unrounded values.", "Between 0.5 and 5 eV, a small sphere of it in water absorbs with its most prominent peak at 4.00 eV, where its cross-section for each volume is 54 μm² per μm³ and ε is −0.15 + 6.0i for the polarisation that absorbs most. The sphere's plasmon needs ε₁ near −3.5 and a small ε₂.", "From 3.06 eV to 3.70 eV, ε₁ is negative for one polarisation and positive for another, and that is the widest of several such stretches. But to count as hyperbolic it has to be larger in size than ε₂ in both, and no such range is 0.05 eV wide. Within that stretch it comes nearest at 3.18 eV, where ε is −1.1 + 9.2i across c and 0.96 + 8.3i along c.", "The remaining notes are on the crystal's structure and ground state.", "The magnetic order is undecided, since the lowest states are too close to rank with confidence. DFT often gives a metal weak moments that the real one lacks, so this one's may not be real."]}, "run_times": {"this_property": ["r²SCAN single point with independent-particle optics (10 atoms, 8×8×8 k-mesh, 142 bands, k·p interpolation between the k-points, spin-polarised): 35 s on 16 vCPUs (AMD EPYC)."]}}